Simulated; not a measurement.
{"formula": "C7H3NO6U", "space_group": "P2_1/c", "property": "orbital make-up of the electronic states", "method": {"name": "r²SCAN+rVV10, with Löwdin's projections of the states", "program": "our DFT code", "known_error": "In our tests on 61 crystals, our DFT code and VASP agreed within 0.05 eV on a centre and 1 point on a share nine times in ten, but another choice of orbitals often changes a share by 10 to 60% of itself, and typically moves a centre by 0.1 eV, or by 0.3 for an early metal's d and 0.7 for a metal's p."}, "notes": ["Our DFT code projects the states on free atoms' orbitals, made orthogonal by Löwdin's method, and our own script averages over energy, so counts and shares are approximate.", "A shell's centre is the mean energy of the middle 80% of its filled states, over all its element's atoms, and its marks are the means around their 10% and 90% points. Its count includes its share of the bonds, so a formally empty shell has one too.", "What a shell has below the lowest energy that is counted, as in the 2s bands of N, O and F, is left out, so its count can be short.", "Energies are from the valence-band top, and states are counted down to −12 eV. A shell may have gaps between its marks, so its centre is a mean and needn't be a level. Weight in a distant band can pull a mark far out, and the centre too.", "In reality the 5f states of U are much changed by spin–orbit coupling and by correlation, which are left out, so their figures are only a rough guide.", "The shares of the highest filled and the lowest empty state are means over any states that are degenerate with them. Those within 0.3 eV can differ, since a flatter band nearby can outweigh that state.", "The rest of the states lies in shells that aren't named, such as most elements' outer s, or in no orbital, as between the atoms. Most metals' empty p shells aren't projected on, so their neighbours' counts and shares take in part of that weight.", "The d shell of U is wide enough to take in part of the neighbours' states, so its weight in the filled states can be too high.", "The remaining notes are on the crystal's structure and ground state.", "Where empty 5f levels set the gap, that in r²SCAN+rVV10 can be far narrower than a hybrid functional's, and we haven't tested it against measurement.", "With spin–orbit coupling a gap in r²SCAN+rVV10 is usually too narrow, so it needn't be nearer the real one than the gap without."], "caution": "The crystal's structure or ground state is in some doubt; see the notes after the results.", "values": {"filled_shells": {"U 6d": {"electrons_per_atom": 1.7, "centre_eV": -3.4, "lower_mark_eV": -6.9, "upper_mark_eV": -1.6}, "U 5f": {"electrons_per_atom": 2.6, "centre_eV": -1.56, "lower_mark_eV": -3.9, "upper_mark_eV": -0.4}, "C 2p": {"electrons_per_atom": 2.5, "centre_eV": -4.86, "lower_mark_eV": -9.8, "upper_mark_eV": -0.9}, "O 2p": {"electrons_per_atom": 4.5, "centre_eV": -2.7, "lower_mark_eV": -6.5, "upper_mark_eV": -0.6}, "N 2p": {"electrons_per_atom": 3.5, "centre_eV": -3.7, "lower_mark_eV": -9.2, "upper_mark_eV": -0.9}, "H 1s": {"electrons_per_atom": 0.7, "centre_eV": -5.32, "lower_mark_eV": -9.7, "upper_mark_eV": -2.6}}, "shares_within_0.3_eV_of_the_valence_band_top_percent": {"O 2p": 66, "C 2p": 22, "U 5f": 8, "N 2p": 1, "the rest": 3}, "shares_within_0.3_eV_of_the_conduction_band_bottom_percent": {"U 5f": 93, "O 2p": 3, "C 2p": 2, "U 6d": 1, "the rest": 1}, "shares_of_the_highest_filled_state_percent": {"O 2p": 58, "C 2p": 26, "U 5f": 11, "N 2p": 1, "the rest": 4}, "shares_of_the_lowest_empty_state_percent": {"U 5f": 93, "C 2p": 5, "O 2p": 1, "the rest": 1}}, "structure": {"cell": {"a": 6.387, "b": 15.485, "c": 10.752, "beta": 119.49}, "sites": [["U", "4e", 0.0907, 0.1641, 0.039], ["C", "4e", 0.0264, 0.537, 0.865], ["C", "4e", 0.0542, 0.6211, 0.9144], ["C", "4e", 0.2021, 0.0076, 0.7296], ["C", "4e", 0.3495, 0.1503, 0.7334], ["C", "4e", 0.3584, 0.5264, 0.6316], ["C", "4e", 0.3963, 0.0642, 0.7792], ["C", "4e", 0.4767, 0.7242, 0.7028], ["O", "4e", 0.0382, 0.125, 0.1761], ["O", "4e", 0.1484, 0.2066, 0.9058], ["O", "4e", 0.1789, 0.5639, 0.6264], ["O", "4e", 0.3033, 0.7184, 0.5776], ["O", "4e", 0.3474, 0.0456, 0.0741], ["O", "4e", 0.4735, 0.2082, 0.2234], ["N", "4e", 0.1299, 0.1765, 0.6336], ["H", "4e", 0.1801, 0.4944, 0.9023], ["H", "4e", 0.2268, 0.6461, 0.9943], ["H", "4e", 0.2332, 0.5588, 0.2656]], "relaxed_in": "r²SCAN+rVV10", "starting_structure": "a measured one from the Crystallography Open Database"}, "ground_state": {"method": "r²SCAN+rVV10", "program": "our DFT code", "energy_above_hull_meV_per_atom": 199, "magnetic_order": "none"}, "notes_on_the_results": {"notes": ["The remaining notes are on the crystal's structure and ground state.", "The ground state's band edges weren't searched for again with spin–orbit coupling, so its gap with that may be too wide."]}, "run_times": {"this_property": ["Our DFT code, r²SCAN+rVV10 single point with density of states (72 atoms, 36 k-points, 216-point k-mesh for the density of states): 6.5 min on 16 vCPUs (Intel Xeon)."]}}